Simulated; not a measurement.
{"formula": "Sc2ZrCo", "space_group": "P4/mmm", "property": "Bader charges", "method": {"name": "r²SCAN, with Bader's analysis of the density", "program": "our DFT code", "known_error": "In our tests on over 100 crystals, our DFT code's and VASP's mean charges of an element differed by 0.01 e in the median, and by about 0.3 e at most, in perchlorates, where our DFT code's match a calculation with all the electrons."}, "notes": ["A Bader charge is not an oxidation state: in a salt it's usually smaller, and in an alloy it also counts how the atoms share the space.", "Our own script averages the atoms' charges, and gives any maximum of the density on a bond between two like atoms of a non-metal or metalloid to those atoms.", "Electrons between the atoms, as in an electride, count as an atom's unless the density has a maximum there.", "The remaining notes are on the crystal's structure and ground state.", "r²SCAN puts the magnetic metals Cr, Fe and Co too low in energy beside many of their compounds, so one that has been made can seem unstable, most of all where that element is among its competing phases.", "r²SCAN can give a metal moments that are too large, or that the real one lacks, and can choose the wrong order."], "values": {"mean_charges_e": {"Sc": 1.27, "Zr": -0.66, "Co": -1.89}, "mean_basin_volumes_Å3": {"Sc": 12.6, "Zr": 29.8, "Co": 23.9}}, "structure": {"cell": {"a": 3.199, "c": 7.714}, "sites": [["Sc", "2g", 0, 0, 0.3029], ["Zr", "1c", 0.5, 0.5, 0], ["Co", "1d", 0.5, 0.5, 0.5]], "relaxed_in": "r²SCAN", "starting_structure": "a calculated one from the Alexandria database"}, "ground_state": {"method": "r²SCAN", "program": "our DFT code", "energy_above_hull_meV_per_atom": 52, "magnetic_order": "antiferromagnetic"}, "run_times": {"this_property": ["Our DFT code, r²SCAN single point with Bader charges (8 atoms, 576 k-points, spin-polarised): 89 s on 4 vCPUs (Intel Xeon)."]}}